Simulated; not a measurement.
{"formula": "Mg6Ag2Al", "space_group": "Immm", "property": "orbital make-up of the electronic states", "method": {"name": "r²SCAN, with Löwdin's projections of the states", "program": "our DFT code", "known_error": "In our tests on 61 crystals, our DFT code and VASP agreed within 0.05 eV on a centre and 1 point on a share nine times in ten, but another choice of orbitals often changes a share by 10 to 60% of itself, and typically moves a centre by 0.1 eV, or by 0.3 for an early metal's d and 0.7 for a metal's p."}, "notes": ["Our DFT code projects the states on free atoms' orbitals, made orthogonal by Löwdin's method, and our own script averages over energy, so counts and shares are approximate.", "A shell's centre is the mean energy of the middle 80% of its filled states, over all its element's atoms, and its marks are the means around their 10% and 90% points. Its count includes its share of the bonds, so a formally empty shell has one too.", "Energies are from the Fermi level, and states are counted down to −12 eV, or −17 for Al 3p. A shell may have gaps between its marks, so its centre is a mean and needn't be a level. Weight in a distant band can pull a mark far out, and the centre too.", "Densities of states are of both spins, and are converged to about 5%, except beside narrow peaks and in dips. Those at the Fermi level are averaged over about 0.1 eV, so beside a steep edge they take in its tail."], "caution": "Some of these results are doubtful; see the notes after them.", "structure": {"cell": {"a": 8.361, "b": 8.984, "c": 9.912}, "sites": [["Mg", "8l", 0, 0.2083, 0.1632], ["Mg", "8m", 0.3095, 0, 0.2509], ["Mg", "8n", 0.3119, 0.2898, 0], ["Ag", "4e", 0.1754, 0, 0], ["Ag", "4i", 0, 0, 0.3602], ["Al", "2b", 0, 0.5, 0.5], ["Al", "2d", 0.5, 0, 0.5]], "relaxed_in": "r²SCAN", "starting_structure": "a calculated one from the Alexandria database"}, "values": {"filled_shells": {"Ag 4d": {"electrons_per_atom": 9.9, "centre_eV": -5.72, "lower_mark_eV": -6.2, "upper_mark_eV": -5.1}, "Al 3p": {"electrons_per_atom": 3.6, "centre_eV": -2.6, "lower_mark_eV": -5.3, "upper_mark_eV": -0.6}}, "states_at_the_fermi_level_per_eV_per_atom": 0.32, "mean_states_per_eV_per_atom_in_ranges_from_the_fermi_level": {"−1.5 to 0 eV": 0.35, "−0.3 to 0 eV": 0.32, "0 to 0.3 eV": 0.31, "0 to 1.5 eV": 0.35}, "shares_at_the_fermi_level_percent": {"Al 3p": 16, "Ag 4d": 2, "the rest": 82}, "states_at_the_fermi_level_per_eV_per_atom_of_its_element": {"Ag 4d": 0.027, "Al 3p": 0.48}}, "ground_state": {"method": "r²SCAN", "program": "our DFT code", "energy_above_hull_meV_per_atom": 53, "magnetic_order": "none"}, "notes_on_the_results": {"notes": ["Within 1.5 eV of the Fermi level the density of states, per eV and atom and averaged over about 0.1 eV, is highest (0.40) at the upper end of that range. Within 1.5 eV of the Fermi level it is lowest (0.30) at +0.20 eV.", "The rest of the states lies in shells that aren't named, such as most elements' outer s, or in no orbital, as between the atoms. At the Fermi level it is so large that the named shells are a poor description. Most metals' empty p shells aren't projected on, so their neighbours' counts and shares take in part of that weight."]}, "run_times": {"this_property": ["Our DFT code, r²SCAN single point with density of states (18 atoms, 6×6×6 k-mesh, 11×11×11 k-mesh for the density of states): 91 s on 16 vCPUs (Intel Xeon)."]}}